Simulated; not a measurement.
{"formula": "TlPdH2Cl8", "space_group": "P-1", "property": "refractive index and optical absorption", "method": {"name": "r²SCAN+rVV10 by independent particles, moved to HSE06's gap, without excitons, local fields, phonons or spin–orbit coupling", "program": "dft", "known_error": "We have no test on magnets, and in our tests on 54 other crystals with direct gaps over 1.2 eV, it missed the refractive index measured below the gap by 3% on average."}, "notes": ["Spin–orbit coupling, which is left out, may change the gap and this spectrum.", "The onsets share the error of HSE06's gap. In our one test on a magnet of a 4d or 5d metal HSE06's gap was about 2 eV wider than the measured one, and in 44 magnetic insulators of 3d metals it missed by 0.7 eV on average.", "The remaining notes are on the crystal's structure and ground state.", "Without a U, the gap in r²SCAN+rVV10 of a compound with moments on an open d shell can be several times too narrow.", "r²SCAN+rVV10 can choose the wrong magnetic order, or give one to a crystal that really has none."], "caution": "Some of these results are doubtful; see the notes after them.", "values": {"refractive_index_at_long_wavelengths": 2.03, "electronic_permittivity": 4.14, "refractive_index_at_589_nm": 2.28, "refractive_index_at_589_nm_by_polarisation": {"at 31° from a": 2.07, "at 28° from b": 2.13, "perpendicular to the ab plane": 2.61}, "birefringence_at_long_wavelengths": 0.203, "birefringence_at_589_nm": 0.536, "abbe_number": null, "onset_of_direct_absorption_at_1_per_μm_eV": 2.14, "onset_above_band_gap_eV": 0.02, "onset_of_direct_absorption_at_10_per_μm_eV": 2.19, "direct_absorption_at_589_nm_per_μm": 0, "efficiency_of_an_ideal_solar_cell_0.5_μm_thick_by_direct_absorption_percent": 11.7}, "structure": {"cell": {"a": 5.972, "b": 6.365, "c": 7.259, "alpha": 93.87, "beta": 90.64, "gamma": 92.17}, "sites": [["Tl", "1a", 0, 0, 0], ["Pd", "1b", 0, 0, 0.5], ["H", "2i", 0.2515, 0.6792, 0.2169], ["Cl", "2i", 0.2309, 0.1848, 0.2569], ["Cl", "2i", 0.2275, 0.7109, 0.4678], ["Cl", "2i", 0.2401, 0.1505, 0.7367], ["Cl", "2i", 0.2678, 0.6631, 0.0249]], "relaxed_in": "r²SCAN+rVV10", "starting_structure": "a calculated one from the Alexandria database"}, "ground_state": {"method": "r²SCAN+rVV10", "program": "dft", "energy_above_hull_meV_per_atom": 34, "magnetic_order": "antiferromagnetic"}, "notes_on_the_results": {"notes": ["Every transition is moved up by 1.09 eV, which makes the least direct gap 2.13 eV, as in HSE06. That is also its band gap, to within 0.02 eV.", "The transition across r²SCAN+rVV10's least direct gap is forbidden or nearly so: its Kane energy 2|p|²/m is under 0.01 eV. No transition at that point up to 3.0 eV higher has a mean Kane energy of 1 eV. But absorption is strong just above that gap, so the transition across the least direct gap doesn't describe the edge.", "Some polarisation reaches 1 per μm at 2.13 eV, but from 2.67 to 2.88 eV none does, and only at 3.13 eV do they all. The first polarisation lies at 4° from c and the last at 25° from a, 72° apart. In between, the strongest absorption falls back to 0.01 per μm, at 2.42 eV.", "Up to 9 eV, the mean ε₂, smoothed by 0.1 eV, has peaks of 0.65 at 2.2 eV, 3.5 at 3.7 eV and 4.6 at 5.3 eV.", "The mean index rises by 0.0444 from 656 to 486 nm, for an Abbe number of 29.2, which doesn't count, since the crystal absorbs at or near those wavelengths.", "Sunlight (AM1.5G) offers 12.1 mA/cm² above the band gap of 2.12 eV, of which a film 500 nm thick on a mirror, with no reflection at its front, absorbs 7.0. With only the radiative loss of a perfect absorber with that gap, a film's efficiency would be 11.7%. That is as uncertain as the absorption near the edge.", "The shift exceeds the gap that it corrects, so the strength of the absorption near the edge is uncertain. Where that absorption is strong, the index is uncertain too, even at long wavelengths. In a magnet one shift for all transitions is crude, and those within an ion's own shell, which colour many such crystals, are missing. Local fields would lower the index and the absorption most for light polarised perpendicular to its chains. With Tl, spin–orbit coupling could lower the edge by anything from almost nothing to about 1.2 eV, and no value from this spectrum is corrected for that. If p, d or f levels of Tl form a band edge, spin–orbit coupling mixes them, which can brighten a weak or forbidden transition, though not one that parity forbids, and can shrink the spread between polarisations.", "A weaker band lies below the main absorption, and the onset at 1 per μm may be either's."]}, "run_times": {"this_property": ["HSE06 single point with band energies (24 atoms, 16 k-points, bands at 6 k-points, spin-polarised): 62 s on 32 vCPUs (Intel Xeon).", "r²SCAN+rVV10 single point with independent-particle optics (24 atoms, 72 k-points, 201 bands, k·p interpolation between the k-points, spin-polarised): 75 s on 16 vCPUs (AMD EPYC).", "r²SCAN+rVV10 single point with independent-particle optics (24 atoms, 72 k-points, 1 k-point for the optics, 45 empty bands, spin-polarised): 33 s on 16 vCPUs (AMD EPYC).", "Together these used 62 vCPU-minutes."]}}